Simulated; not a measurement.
{"step": "SiH3Br* → SiH2Br* + H*", "face": "ZrSi₂(021)", "about": "Part of a network of reactions for the thermal atomic layer deposition of ZrSi2 on itself. The slab was cut from the crystal at rev-vdW-DF2's lattice (a = 3.698, b = 14.789, c = 3.674 Å), and is 8.9 Å thick, with its lowest 56% of atoms held and Si outermost. In rev-vdW-DF2 it had the lowest surface energy, by only 2.8%, of 36 endings of 9 low-index faces that aren't polar, each in its smallest cell, at chemical potentials midway between those of the film's equilibria with its two neighbouring solids. In rev-vdW-DF2's tests of this slab with Cl, CO and an adatom, a finer k-mesh than the energies' moved an energy of adsorption by up to 0.02 eV (1.3%), a wider cell (where the site was the same) by 0.03 eV (2.3%), and more held layers by 0.10 eV (7.1%), where the percentages are of those energies' mean size. By rev-vdW-DF2's static energies this ending would take up more Si even at the film's Si-poor limit, so a lone fragment here binds to a face that would probably be partly covered.", "method": "Plane-wave PAW DFT in our DFT code. rev-vdW-DF2 made the structures and vibrations, from starts that learned potentials proposed, and r²SCAN+rVV10, optB88-vdW and RPBE are single points on those structures. optB88-vdW is close kin to rev-vdW-DF2, so their agreement shows little, and RPBE has no dispersion, so it binds large fragments too weakly. A star marks what is adsorbed. Each fragment is alone in its cell on a clean face, where a film that grows is crowded and rough. Energies are electronic, with no zero-point energy unless they say so. The slab is Zr18Si36, with its lowest 30 atoms held, in a cell of 0.92 nm² by 25 Å, with a dipole correction. Its k-mesh is 2×2 shifted for structures and 3×3 for energies, which are extrapolated from a Gaussian smearing of 0.2 eV. Each energy had a search for lower electronic states. rev-vdW-DF2's also tested for a magnet, and the other methods have spin only where it found one. Wavenumbers are with the slab held still, so by the reduced mass the stretch of a bond to one of its atoms is too low, by up to about half where that atom is much the lighter. Reactants and products are each at their lowest found, and apart, from runs that aren't among those timed here. For a metal complex that any cycle doses, a whole silane, H2, O2, O3 and N2O, that is only among the forms in which it lands from the gas. Free molecules and solids were relaxed in rev-vdW-DF2 too, in cells and meshes of their own, and each method has one cutoff for them and the slab. Atoms count as bonded within 1.22 times the sum of their covalent radii plus 0.1 Å, and hollows of different stacking aren't told apart.", "search": "The learned potential PET-MAD began 18 scans and 40 guesses with the bonds half made, and refined the lowest, which it also tried at 24 other places. Another learned potential climbed from 32 copies of the lowest tops. DFT tried 4 of the lowest paths, and a lower one may exist. Moves between sites and conformers are taken to be faster than the step. One calculator jumped between all these structures, which is the likely cause of any warning on its trajectory's energy.", "known_errors": ["Against 15 barriers of small molecules on Ru, Rh, Ir and NiAl, derived from measurements (three are those of functionals that match molecular beams, one of them RPBE), the mean absolute error was 0.41 eV (46% of the mean size) in rev-vdW-DF2, 0.50 (55%) in r²SCAN+rVV10, 0.35 (39%) in optB88-vdW and 0.16 (18%) in RPBE. On average rev-vdW-DF2 put the 7 from the gas 0.56 eV (77%) too low, the 5 splittings on the surface 0.29 eV (31%) too low and the 3 recombinations 0.28 eV (22%) too high. In rev-vdW-DF2, 29 differences between them of over 0.2 eV (0.87 on average) were 58% off, and 86% had the right sign. So rev-vdW-DF2 missed our pass mark (0.2 eV and 25%, with differences under 50% off and 85% right in sign). RPBE met it. Trends between faces are barely tested. No measured case had a halogen, a precursor or a large ligand, or was on Mo or a silicide.", "A random 162 steps were searched again on PET-MAD alone, about three times as hard and from another seed. In rev-vdW-DF2 its top was over 0.1 eV lower (about 14% of a typical barrier) in 24, and that much higher in 11. Only 10 of the lower ones were converged saddles that lead to the products, and those were at most 0.5 eV lower.", "As a test of the program alone, VASP made r²SCAN+rVV10 single points on the same structures for 1099 steps of smaller fragments without spin. Its barriers differed from our DFT code's by a mean 0.004 eV (0.6% of their mean size), and by at most 0.03."], "outcome": "The top is a saddle that was converged on DFT's forces, with a negative curvature along its mode. DFT relaxations from its two sides gave the structures before and after it. Those could stop at 0.05 eV/Å, so either may be a shelf and no true minimum.", "top_above_the_reactants_eV": {"rev-vdW-DF2": 0.19, "r²SCAN+rVV10": 0.2, "optB88-vdW": 0.23, "RPBE": 0.24, "range": "0.05 eV, 23% of their mean size (0.04 eV without RPBE)"}, "top_above_the_free_molecule_eV": {"rev-vdW-DF2": -0.34, "r²SCAN+rVV10": -0.33, "optB88-vdW": -0.32, "RPBE": 0.3, "range": "0.64 eV, 198% of their mean size (0.02 eV without RPBE)", "signs": "differ, but only by RPBE's"}, "reaction_energy_eV": {"rev-vdW-DF2": -1.24, "r²SCAN+rVV10": -1.42, "optB88-vdW": -1.17, "RPBE": -1.08, "range": "0.34 eV, 28% of their mean size (0.25 eV without RPBE)", "signs": "agree"}, "rates": {"about": "By transition-state theory, at kT/h over the highest in free energy of the top and the two sides, with no tunnelling, diffusion or count of equivalent paths. Where two fragments meet, a constant is per site, and is to be multiplied by both coverages. The adsorbate's atoms vibrate harmonically on a rigid slab, with imaginary modes and those under 50 cm⁻¹ raised to that, which understates the entropy of what is loosely bound.", "°C": [200, 300, 400], "forward": {"rev-vdW-DF2_zero_point_change_to_the_top_eV": -0.05, "rev-vdW-DF2_prefactor_over_the_top_at_300_°C_per_s": "2.2e+12", "log10_rate_constant_per_s": {"rev-vdW-DF2": [10.8, 11.1, 11.3], "r²SCAN+rVV10": [10.7, 11.0, 11.2], "optB88-vdW": [10.4, 10.8, 11.0], "RPBE": [10.3, 10.7, 10.9], "range": [0.5, 0.4, 0.4], "range_without_RPBE": [0.4, 0.3, 0.3]}}, "backward": {"rev-vdW-DF2_zero_point_change_to_the_top_eV": -0.02, "rev-vdW-DF2_prefactor_over_the_top_at_300_°C_per_s": "1.1e+13", "log10_rate_constant_per_s": {"rev-vdW-DF2": [-2.0, 0.7, 2.5], "r²SCAN+rVV10": [-4.0, -1.0, 1.1], "optB88-vdW": [-1.7, 0.9, 2.7], "RPBE": [-0.8, 1.6, 3.4], "range": [3.2, 2.6, 2.3], "range_without_RPBE": [2.3, 1.9, 1.6]}}, "from_the_gas": {"about": "Of an ideal gas that is trapped at every collision, and then either leaves or takes this step, on 15 sites a nm².", "collisions_per_site_and_s_at_10_Pa": [7700.0, 7000.0, 6400.0], "log10_chance_per_collision": {"rev-vdW-DF2": [-0.3, -0.7, -1.0], "r²SCAN+rVV10": [-0.4, -0.8, -1.1], "optB88-vdW": [-0.5, -0.9, -1.2], "RPBE": [-6.9, -6.3, -5.8], "range": [6.6, 5.6, 4.8], "range_without_RPBE": [0.2, 0.2, 0.2]}}}, "in_rev-vdW-DF2": {"apart": {"SiH3Br*": "Si to 1 Zr; H to 1 Zr", "H*": "H to 1 Si and 1 Zr", "SiH2Br*": "Si to 1 Si and 1 Zr; H to 1 Zr"}, "along_the_path": {"before": {"eV_against_the_top_on_the_structures_mesh": -0.11, "parting_Si1–H2_Å": 1.52, "bonded": "Si to 1 Zr; H to 1 Zr"}, "top": {"eV_against_the_top_on_the_structures_mesh": 0.0, "parting_Si1–H2_Å": 1.66, "bonded": "Si to 1 Zr; H to 1 Zr"}, "after": {"eV_against_the_top_on_the_structures_mesh": -0.3, "parting_Si1–H2_Å": 2.39, "bonded": "Si to 1 Si and 1 Zr; H to 1 Si and 1 Zr; Br to 1 Zr"}}, "at_the_top": {"bonds_to_the_slab_Å": {"Si1–Zr(s)": [3.03], "H2–Zr(s)": [2.0]}, "own_bonds_Å": {"Si1–H2": 1.66, "Si1–H3": 1.49, "Si1–H4": 1.49, "Si1–Br5": 2.27}, "bader_charge_e": -0.29, "bader_charges_e": {"Si1": 2.25, "H2": -0.59, "H3": -0.63, "H4": -0.64, "Br5": -0.68}, "work_function_eV": {"clean": 4.95, "with_it": 5.19}, "d_band_centre_of_the_bonded_atoms_when_clean_eV": 1.31, "largest_move_of_a_slab_atom_Å": 0.18, "wavenumbers_cm-1": "151i 16 27 85 99 348 410 538 629 740 763 894 1527 2119 2157", "structure_Å": "Si1 0.00 0.00 1.97; H2 0.95 -0.39 0.66; H3 -1.13 0.89 2.37; H4 -0.23 -1.39 2.47; Br5 1.79 0.82 3.09; Zr(s) 0.16 0.29 -1.05"}}, "notes": ["SiH3Br* is taken as it lands from the gas, with no full bond from its Si to the slab. A form with one may be much lower, and may be the one in which it lands on another face."], "run_times": ["a search for a fragment's poses with the learned potential PET-MAD (59 atoms): 218 s on 16 vCPUs (Intel Xeon).", "a search for a step's saddles with the learned potential PET-MAD (59 atoms): 1,311 s on 16 vCPUs (Intel Xeon).", "rev-vdW-DF2 search for a saddle and its ends in our DFT code, with the learned potential PET-MAD choosing the steps, 2 runs (59 atoms): 172 to 402 s each on 16 vCPUs (AMD EPYC, Intel Xeon).", "rev-vdW-DF2 relaxation of a slab in our DFT code (54 atoms): 18 s on 16 vCPUs (AMD EPYC).", "rev-vdW-DF2 single point on a slab in our DFT code, with a search for lower electronic states, 3 runs (54 to 59 atoms): 11 to 523 s each on 16 vCPUs (AMD EPYC, Intel Xeon).", "r²SCAN+rVV10 single point on a slab in our DFT code, with a search for lower electronic states, 2 runs (54 to 59 atoms): 55 to 105 s each on 16 vCPUs (AMD EPYC, Intel Xeon).", "optB88-vdW single point on a slab in our DFT code, with a search for lower electronic states, 2 runs (54 to 59 atoms): 36 to 50 s each on 16 vCPUs (Intel Xeon).", "RPBE single point on a slab in our DFT code, with a search for lower electronic states, 2 runs (54 to 59 atoms): 16 to 22 s each on 16 vCPUs (AMD EPYC, Intel Xeon).", "searches for saddles and their ends with a learned potential, and not DFT (59 atoms): 21 s on one shared H100.", "rev-vdW-DF2 force constants of an adsorbate by finite differences in our DFT code (59 atoms): 339 s on 16 vCPUs (Intel Xeon)."]}